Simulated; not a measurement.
{"formula": "K4BiNp3O12", "space_group": "C2/m", "property": "relaxed structure and formation energy", "method": {"name": "r²SCAN", "program": "dft", "known_error": "On compounds of Pa to Cm in our tests, with or without rVV10, it missed over 50 measured formation enthalpies by 0.07 to 0.08 eV per atom and 147 volumes by 2.2% on average."}, "notes": ["A learned potential took the relaxation's first steps, and DFT finished it. No distortion of lower symmetry was looked for, except any that an order of spins or orbitals brings, so the crystal may be unstable against one.", "The values with spin–orbit coupling rest on a further run, with no atom moved and the spins started along c. All the others leave it out. With Pa to Cm we haven't tested the coupling's effect on the formation energy against measurement, and it can differ much between functionals and between programs.", "The hull is built from a list of measured and predicted phases of these elements, in the same method. Most of those were relaxed by a learned potential and then loosely by DFT, which in a few left the potential's cell as it was.", "In our tests the cohesive energies of Th to Cm missed by up to 1 eV per atom.", "Without spin–orbit coupling, which lowers free atoms of Tl, Pb, Bi and Po, the cohesive energy is too high.", "A label such as K1 counts that element's sites, in the structure's order.", "Our list of phases has no other structure of this formula, so none was compared.", "A partly filled 5f shell has several states in r²SCAN, and a calculation can end in one that is up to 0.1 eV per atom above the lowest, with another gap and another ranking of the magnetic orders. An order of the 5f electrons can distort a crystal far more here than it really does: in our tests it strained a cubic one by 3.5%.", "The moments on neptunium are the spins alone, without the orbital moment, which opposes the spin and is usually as large or larger. The real moments on neptunium, and their order, may be quite different, or they may vanish.", "Neptunium has no stable isotope, so this crystal is radioactive.", "Its band edges weren't searched for again with spin–orbit coupling, so its gap with that may be too wide. Its two gaps alone don't show whether spin–orbit coupling has inverted the bands.", "With spin–orbit coupling a gap in r²SCAN is usually too narrow, unless the bands are inverted, so it needn't be nearer the real one than the gap without.", "r²SCAN can choose the wrong magnetic order, or give one to a crystal that really has none."], "caution": "Some of these results are doubtful; see the notes after them.", "values": {"formation_energy_eV_per_atom": -2.661, "energy_above_hull_meV_per_atom": 2, "cohesive_energy_eV_per_atom": 5.3, "band_gap_eV": 0.96, "density_g_per_cm3": 6.63, "volume_Å3_per_atom": 15.89, "magnetic_order": "antiferromagnetic", "kind_of_order_is_decided_in_this_method": false, "net_moment_μB_per_formula_unit": 0.0, "formation_energy_with_spin_orbit_eV_per_atom": -2.668, "band_gap_with_spin_orbit_eV": 0.49, "dimensions_of_bonding": 3, "is_polar": false, "nearest_neighbours_Å": {"Np–O": 1.97, "Bi–O": 2.31, "K–O": 2.98}, "neighbours": {"K1 and K2": "12 O at 2.98 to 3.11 Å [KO₁₂ cuboctahedron]", "Bi": "6 O (4 at 2.31 and 2 at 2.32 Å) [BiO₆ octahedron]", "Np1 and Np3": "6 O at 2.00 to 2.15 Å [NpO₆ octahedron]", "Np2": "6 O (2 at 1.97, 2 at 2.23 and 2 at 2.24 Å, the nearest two 180° apart) [NpO₆ octahedron, uneven bonds]", "O1, O3 and O5": "1 Np at 1.97 to 2.00 Å, 1 Bi at 2.31 to 2.32 Å and 4 K at 2.98 to 3.11 Å", "O2, O4 and O6": "2 Np at 2.06 to 2.24 Å (176 to 180° apart) and 4 K at 2.99 to 3.10 Å"}, "shortest_distances_of_other_pairs_Å": {"K–Bi": 3.72, "K–Np": 3.72}, "lowest_mixture_of_other_formulas": [{"formula": "K2NpO4", "space_group": "I4/mmm", "share_of_atoms": 0.583, "formation_energy_eV_per_atom": -2.722, "structure_is_from": "the Materials Project"}, {"formula": "K2Np2O7", "space_group": "Imma", "share_of_atoms": 0.183, "formation_energy_eV_per_atom": -2.895, "structure_is_from": "Alexandria"}, {"formula": "Bi6NpO12", "space_group": "R-3", "share_of_atoms": 0.158, "formation_energy_eV_per_atom": -1.692, "structure_is_from": "Alexandria"}, {"formula": "NpO2", "space_group": "Fm-3m", "share_of_atoms": 0.075, "formation_energy_eV_per_atom": -3.689, "structure_is_from": "the Materials Project"}], "energy_above_that_mixture_meV_per_atom": 2}, "structure": {"cell": {"a": 12.136, "b": 8.611, "c": 8.581, "beta": 134.86}, "sites": [["K", "4e", 0.25, 0.25, 0], ["K", "4f", 0.25, 0.25, 0.5], ["Bi", "2a", 0, 0, 0], ["Np", "2b", 0, 0.5, 0], ["Np", "2c", 0, 0, 0.5], ["Np", "2d", 0, 0.5, 0.5], ["O", "4g", 0, 0.268, 0], ["O", "4h", 0, 0.2605, 0.5], ["O", "4i", 0.0106, 0, 0.74], ["O", "4i", 0.2588, 0, 0.7499], ["O", "4i", 0.2679, 0, 0.2771], ["O", "4i", 0.4907, 0, 0.2399]], "relaxed_in": "r²SCAN", "before_relaxation": {"source": "a calculated one from the Alexandria database", "space_group": "Im-3m", "cell": {"a": 8.663}, "sites": [["K", "8c", 0.25, 0.25, 0.25], ["Bi", "2a", 0, 0, 0], ["Np", "6b", 0, 0.5, 0.5], ["O", "12d", 0.25, 0, 0.5], ["O", "12e", 0.2693, 0, 0]]}}, "notes_on_the_results": {"notes": ["The crystal's relaxation began in space group Im-3m with 20 atoms in the primitive cell, and didn't keep that symmetry.", "Through its 6 O, Bi shares corners with 6 Np. Through its 6 O, each Np shares corners with 2 Bi and 4 Np (Np–O–Np 176 to 180°). That count leaves out K.", "The formation energy is relative to bcc K, rhombohedral Bi, α-Np and O₂ molecules.", "The magnetic order is undecided, since the lowest states are too close to rank with confidence.", "Against the structure on which the magnetic orders were first compared, the lowest one's relaxation shifts atoms by up to 0.09 Å.", "The starting structure's symmetry leaves electrons in a partly filled degenerate level, so strains that split it were tried too, and led to this state.", "Spin–orbit coupling, which the search of orders leaves out, splits an f shell's levels by itself, so the real crystal may gain nothing by distorting.", "Whether the band gap is direct is left open, since the calculated cell, of 40 atoms, is nearly 8 copies of a smaller one, whose bands it folds together. r²SCAN puts the filled 5f levels of neptunium too high and the empty ones too low, so the real gap may be much wider than r²SCAN's, as it was by 1.5 to 2 eV in our tests of three dioxides."]}, "run_times": {"relaxation_and_ground_state": ["The learned potential PET-OMat, first guess at the structure, which DFT may not use (20 atoms): 10 s on 4 vCPUs (Intel Xeon).", "r²SCAN single point, 13 runs (20 atoms): from 15 s (4×4×4 k-mesh, light settings) to 7.3 min (4×4×4 k-mesh, spin-polarised, light settings) on 4 vCPUs (Intel Xeon), summing to 22 min.", "r²SCAN single point, 30 runs (spin-polarised): from 7 s (40 atoms, 32 k-points, light settings) to 5.2 min (20 atoms, 7×7×7 k-mesh) on 16 vCPUs, summing to 36 min.", "r²SCAN relaxation, 13 runs (spin-polarised): from 44 s (20 atoms, 5×5×5 k-mesh, 4 steps) to 32 min (40 atoms, 54 k-points, 20 steps) on 16 vCPUs, summing to 82 min.", "r²SCAN single point with band energies, 3 runs (40 atoms, spin-polarised): from 1.7 min (16 k-points, bands at 13 k-points) to 7.7 min (54 k-points, bands at 147 k-points) on 16 vCPUs (Intel Xeon), summing to 13 min.", "r²SCAN+SOC single point with band energies (40 atoms, 16 k-points, bands at 13 k-points): 31 min on 16 vCPUs (Intel Xeon).", "Together these used 45 vCPU-hours."]}}